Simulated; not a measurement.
{"step": "SiCl2I* → SiCl2* + I*", "face": "Mo₅Si₃(110)", "about": "Part of a network of reactions for the thermal atomic layer deposition of Mo5Si3 on itself. The slab was cut from the crystal at rev-vdW-DF2's lattice (a = 9.661, c = 4.905 Å), and is 6.8 Å thick, with its lowest 39% of atoms held and Si outermost. In rev-vdW-DF2 it had the lowest surface energy of 18 endings of 3 low-index faces that aren't polar, each in its smallest cell, at chemical potentials midway between those of the film's equilibria with its two neighbouring solids. In rev-vdW-DF2's tests of this slab with Cl, CO and an adatom, a finer k-mesh than the energies' moved an energy of adsorption by up to 0.01 eV (0.7%), a wider cell (where the site was the same) by 0.010 eV (0.5%), and more held layers by 0.11 eV (5.8%), where the percentages are of those energies' mean size.", "method": "Plane-wave PAW DFT in our DFT code. rev-vdW-DF2 made the structures and vibrations, from starts that learned potentials proposed, and r²SCAN+rVV10, optB88-vdW and RPBE are single points on those structures. optB88-vdW is close kin to rev-vdW-DF2, so their agreement shows little, and RPBE has no dispersion, so it binds large fragments too weakly. A star marks what is adsorbed. Each fragment is alone in its cell on a clean face, where a film that grows is crowded and rough. Energies are electronic, with no zero-point energy unless they say so. The slab is Mo30Si24, with its lowest 21 atoms held, in a cell of 1.01 nm² by 22.5 Å, with a dipole correction. Its k-mesh is 2×2 shifted for structures and 3×3 for energies, which are extrapolated from a Gaussian smearing of 0.2 eV. Each energy had a search for lower electronic states. rev-vdW-DF2's also tested for a magnet, and the other methods have spin only where it found one. Wavenumbers are with the slab held still, so by the reduced mass the stretch of a bond to one of its atoms is too low, by up to about half where that atom is much the lighter. Reactants and products are each at their lowest found, and apart, from runs that aren't among those timed here. Atoms count as bonded within 1.22 times the sum of their covalent radii plus 0.1 Å, and hollows of different stacking aren't told apart.", "search": "The learned potential PET-MAD began 18 scans and 40 guesses with the bonds half made, and refined the lowest, which it also tried at 24 other places. Another learned potential climbed from 32 copies of the lowest tops. DFT tried 4 of the lowest paths, and a lower one may exist. Moves between sites and conformers are taken to be faster than the step. One calculator jumped between all these structures, which is the likely cause of any warning on its trajectory's energy.", "known_errors": ["Against 15 barriers of small molecules on Ru, Rh, Ir and NiAl, derived from measurements (three are those of functionals that match molecular beams, one of them RPBE), the mean absolute error was 0.41 eV (46% of the mean size) in rev-vdW-DF2, 0.50 (55%) in r²SCAN+rVV10, 0.35 (39%) in optB88-vdW and 0.16 (18%) in RPBE. On average rev-vdW-DF2 put the 7 from the gas 0.56 eV (77%) too low, the 5 splittings on the surface 0.29 eV (31%) too low and the 3 recombinations 0.28 eV (22%) too high. In rev-vdW-DF2, 29 differences between them of over 0.2 eV (0.87 on average) were 58% off, and 86% had the right sign. So rev-vdW-DF2 missed our pass mark (0.2 eV and 25%, with differences under 50% off and 85% right in sign). RPBE met it. Trends between faces are barely tested. No measured case had a halogen, a precursor or a large ligand, or was on Mo or a silicide.", "A random 162 steps were searched again on PET-MAD alone, about three times as hard and from another seed. In rev-vdW-DF2 its top was over 0.1 eV lower (about 14% of a typical barrier) in 24, and that much higher in 11. Only 10 of the lower ones were converged saddles that lead to the products, and those were at most 0.5 eV lower.", "As a test of the program alone, VASP made r²SCAN+rVV10 single points on the same structures for 1099 steps of smaller fragments without spin. Its barriers differed from our DFT code's by a mean 0.004 eV (0.6% of their mean size), and by at most 0.03."], "outcome": "The top is a saddle that was converged on DFT's forces, with a negative curvature along its mode. DFT relaxations from its two sides gave the structures before and after it. Those could stop at 0.05 eV/Å, so either may be a shelf and no true minimum. The saddle's mode hardly changes the reacting Si–I distance, so it's mainly another motion, such as a turn, a slide or an approach to the slab.", "top_above_the_reactants_eV": {"rev-vdW-DF2": 0.16, "r²SCAN+rVV10": -0.01, "optB88-vdW": 0.11, "RPBE": -0.37, "range": "0.53 eV, 326% of their mean size (0.17 eV without RPBE)"}, "reaction_energy_eV": {"rev-vdW-DF2": -1.15, "r²SCAN+rVV10": -1.39, "optB88-vdW": -1.19, "RPBE": -1.58, "range": "0.43 eV, 32% of their mean size (0.24 eV without RPBE)", "signs": "agree"}, "rates": {"about": "By transition-state theory, at kT/h over the highest in free energy of the top and the two sides, with no tunnelling, diffusion or count of equivalent paths. Where two fragments meet, a constant is per site, and is to be multiplied by both coverages. The adsorbate's atoms vibrate harmonically on a rigid slab, with imaginary modes and those under 50 cm⁻¹ raised to that, which understates the entropy of what is loosely bound.", "°C": [200, 300, 400], "forward": {"rev-vdW-DF2_zero_point_change_to_the_top_eV": 0.01, "rev-vdW-DF2_prefactor_over_the_top_at_300_°C_per_s": "4.7e+12", "log10_rate_constant_per_s": {"rev-vdW-DF2": [10.9, 11.2, 11.4], "r²SCAN+rVV10": [12.7, 12.7, 12.7], "optB88-vdW": [11.4, 11.6, 11.8], "RPBE": [13.0, 13.1, 13.1], "range": [2.1, 1.9, 1.7], "range_without_RPBE": [1.8, 1.5, 1.3]}}, "backward": {"rev-vdW-DF2_zero_point_change_to_the_top_eV": -0.01, "rev-vdW-DF2_prefactor_over_the_top_at_300_°C_per_s": "1.8e+12", "log10_rate_constant_per_s": {"rev-vdW-DF2": [-1.6, 0.8, 2.5], "r²SCAN+rVV10": [-2.4, 0.2, 2.0], "optB88-vdW": [-1.5, 0.9, 2.6], "RPBE": [-4.1, -1.1, 1.0], "range": [2.6, 2.0, 1.6], "range_without_RPBE": [0.9, 0.7, 0.6]}}}, "in_rev-vdW-DF2": {"apart": {"SiCl2I*": "Cl to 2 Mo; Si to 1 Si; I to 2 Mo", "SiCl2*": "Si to 2 Mo", "I*": "I to 2 Mo"}, "along_the_path": {"before": {"eV_against_the_top_on_the_structures_mesh": -0.13, "parting_Si2–I4_Å": 2.53, "bonded": "Si to 1 Mo; Cl to 1 Mo"}, "top": {"eV_against_the_top_on_the_structures_mesh": 0.0, "parting_Si2–I4_Å": 2.63, "bonded": "Si to 1 Mo; I to 1 Si"}, "after": {"eV_against_the_top_on_the_structures_mesh": -0.51, "parting_Si2–I4_Å": 4.36, "bonded": "Si to 2 Mo; I to 1 Si"}}, "at_the_top": {"bonds_to_the_slab_Å": {"Si2–Mo(s)": [2.48], "I4–Si(s)": [2.99]}, "own_bonds_Å": {"Cl1–Si2": 2.1, "Si2–Cl3": 2.12, "Si2–I4": 2.63}, "bader_charge_e": -0.36, "bader_charges_e": {"Cl1": -0.74, "Si2": 1.46, "Cl3": -0.73, "I4": -0.35}, "work_function_eV": {"clean": 4.92, "with_it": 5.16}, "d_band_centre_of_the_bonded_atoms_when_clean_eV": -0.32, "largest_move_of_a_slab_atom_Å": 0.13, "wavenumbers_cm-1": "13i 24 37 62 74 111 127 134 216 280 448 480", "structure_Å": "Cl1 0.00 0.00 2.56; Si2 -1.33 1.26 1.53; Cl3 -3.19 0.59 2.29; I4 -1.05 3.49 2.91; Mo(s) -1.07 1.73 -0.89; Si(s) -0.59 4.10 0.02"}}, "notes": ["In RPBE the top lies below the reactants or the products, so the barrier is only the rise to the higher of those."], "run_times": ["a search for a fragment's poses with the learned potential PET-MAD (58 atoms): 438 s on 16 vCPUs (Intel Xeon).", "a search for a step's saddles with the learned potential PET-MAD (58 atoms): 578 s on 16 vCPUs (Intel Xeon).", "rev-vdW-DF2 search for a saddle and its ends in our DFT code, with the learned potential PET-MAD choosing the steps, 2 runs (58 atoms): 447 to 528 s each on 16 vCPUs (Intel Xeon).", "rev-vdW-DF2 relaxation of a slab in our DFT code (54 atoms): 20 s on 16 vCPUs (AMD EPYC).", "rev-vdW-DF2 single point on a slab in our DFT code, with a search for lower electronic states, 3 runs (54 to 58 atoms): 14 to 185 s each on 16 vCPUs (AMD EPYC, Intel Xeon).", "r²SCAN+rVV10 single point on a slab in our DFT code, with a search for lower electronic states, 2 runs (54 to 58 atoms): 105 to 163 s each on 16 vCPUs (Intel Xeon).", "optB88-vdW single point on a slab in our DFT code, with a search for lower electronic states, 2 runs (54 to 58 atoms): 19 to 37 s each on 16 vCPUs (AMD EPYC, Intel Xeon).", "RPBE single point on a slab in our DFT code, with a search for lower electronic states, 2 runs (54 to 58 atoms): 16 to 19 s each on 16 vCPUs (AMD EPYC).", "searches for saddles and their ends with a learned potential, and not DFT (58 atoms): 14 s on one shared H100.", "rev-vdW-DF2 force constants of an adsorbate by finite differences in our DFT code (58 atoms): 360 s on 16 vCPUs (Intel Xeon)."]}